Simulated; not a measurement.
{"formula": "HoPdZn", "space_group": "P-62m", "property": "optical response and colour of a metal", "method": {"name": "r²SCAN", "program": "our DFT code", "known_error": "In our tests on 21 metals, its reflectance near 633 nm missed the measured one by 4 percentage points in the median, but by 19 to 28 in copper, TiN and AuAl₂, and in an earlier test by 38 in VN."}, "notes": ["The spectrum is that of independent particles, without local fields or spin–orbit coupling. The free electrons' damping isn't calculated, but taken as 0.1 eV. The transitions between bands are smeared by 0.1 eV, and their lifetimes, which would smooth peaks and dips, are left out.", "A reflectance is a flat surface's at normal incidence, and the colour is that of its mirror reflection in daylight. They and ε are means over polarisations. The film is free-standing and has that mean ε, and the sunlight is AM1.5G. The sphere is far smaller than the wavelength, and a value for a range is a mean over photon energy.", "The 4f electrons of Ho are held in the core, so every transition from or to them is missing.", "The lowest plasmon is taken as the first energy at which ε₁ rises through zero with an ε₂ under 2, or under 5 if that zero is sharp. The strongest peak of energy loss can lie far higher. Over 8 eV ε₁ often grazes zero, so the plasmon can be many eV wide, and another zero could have counted. Its energy hasn't been tested against measurement.", "The remaining notes are on the crystal's structure and ground state.", "A real form can lie above another if it is made at high pressure or temperature. DFT can also misrank two forms, as r²SCAN puts rutile above anatase, and hcp Co above bcc.", "Ho is calculated as trivalent, with its 4f electrons held in the core, so their moment and levels are left out. Its PAW file is pslibrary's, regenerated with an added f projector that was set by agreement with VASP."], "caution": "The crystal's structure or ground state is in some doubt; see the notes after the results.", "values": {"unscreened_plasma_energy_of_free_electrons_eV": 3.92, "least_unscreened_plasma_energy_over_polarisations_eV": 3.33, "polarisation_of_plasmon_and_onset": "along c", "lowest_plasmon_eV": 12.87, "interband_onset_eV": null, "reflectance_percent": {"450 nm": 47, "550 nm": 49, "633 nm": 62, "650 nm": 62}, "permittivity_at_633_nm": {"ε1": -7.7, "ε2": 12}, "interband_ε2": {"0.5 eV": 113, "0.75 eV": 72, "1 eV": 35, "1.25 eV": 27, "1.5 eV": 18, "2 eV": 11, "3 eV": 10, "5 eV": 5.8}, "plasmonic_quality_−ε1/ε2_at_633_nm": 0.63, "colour_CIELAB": {"L*": 77, "a*": 7, "b*": 4, "C*": 8}, "sunlight_absorbed_by_an_opaque_piece_percent": 36, "daylight_through_a_10_nm_film_percent": 37, "width_of_hyperbolic_range_eV": 0.0, "absorption_of_a_small_sphere_in_water_um2_per_um3": {"400 to 700 nm": 23, "700 to 1350 nm": 5.0}, "mean_interband_ε2_from_800_to_2500_nm": 48}, "structure": {"cell": {"a": 7.216, "c": 3.809}, "sites": [["Ho", "3f", 0.4049, 0, 0], ["Pd", "1a", 0, 0, 0], ["Pd", "2d", "1/3", "2/3", 0.5], ["Zn", "3g", 0.7491, 0, 0.5]], "relaxed_in": "r²SCAN", "starting_structure": "a calculated one from the Materials Project"}, "ground_state": {"method": "r²SCAN", "program": "our DFT code", "energy_above_hull_meV_per_atom": 13, "magnetic_order_without_4f_moments": "none"}, "notes_on_the_results": {"notes": ["The free electrons' plasma energy is 3.92 eV (3.3 across c and 4.9 along c). The plasmon is given for light polarised along c, where the crystal conducts best. That polarisation's ε₁ first rises through zero at 3.28 eV, but with an ε₂ of 9.1 that is too damped to count as a plasmon. The lowest zero that is sharp, or has little loss, is the plasmon at 12.87 eV.", "For light polarised along c, the ε₂ of the transitions between bands is already over 1 at 0.3 eV, the lowest energy that is looked at, so no onset is given. A clear window, in which it stays under 1 just above the plasmon, is looked for only where the plasmon lies under 5 eV.", "The absorption of a small sphere of it in water has no strong, clear peak between 0.5 and 5 eV, but rises to 77 μm² per μm³ by 5 eV. The sphere's plasmon needs ε₁ near −3.5 and a small ε₂.", "From 3.28 eV to 3.53 eV, ε₁ is negative for one polarisation and positive for another. But to count as hyperbolic it has to be larger in size than ε₂ in both, and no such range is 0.05 eV wide. Within that stretch it comes nearest at 3.40 eV, where ε is −1.1 + 10i across c and 0.59 + 10i along c.", "The remaining notes are on the crystal's structure and ground state.", "The crystal lies 13 meV per atom above another structure of this formula, one built by analogy with a form of YPdZn, in space group Pnma."]}, "run_times": {"this_property": ["Our DFT code, r²SCAN single point with independent-particle optics (9 atoms, 432 k-points, 81 empty bands): 25 min on 4 vCPUs (AMD EPYC)."]}}